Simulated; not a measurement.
{"material": "amorphous SiO₂/largely crystalline HfO₂ with an oxide layer of 75% Mg and 25% B", "family": "dipole layers between amorphous silica and largely crystalline hafnia", "design": {"dopant": "Mg", "codopant": "B", "share": 25}, "added_cations_1e14_per_cm2": {"B": 1.81, "Mg": 5.44}, "method": "Learned potentials made this structure. NEP89 quenched the two films, and PET-MAD relaxed them, and then, with every mass set to 25 u, melted the middle of the stack at 5000 K, held it at 3200 K for 4.5 ps, cooled it to 1400 K in 9 ps and then to 100 K, and relaxed it. r²SCAN at 500 eV (PAW, Γ point, dipole correction) then relaxed it for up to 12 steps, towards 0.12 eV/Å. Atoms tagged 0 stayed where the potentials put them, and those tagged 2 moved as one body. The undoped stacks' and crystalline oxides' values were calculated beforehand in the DFT code, with the same PAW files. A threshold shift is the vacuum step of a blank, which is the same stack with a layer of HfO₂, less this stack's.", "check_against_measurements": "This method missed its check: for six elements, differences between mean shifts were 0.32 V off, where 0.25 was allowed and predicting no change gives 0.44. That supports a large change's direction, and not its size. The other quantities are unchecked.", "limits": "There is no silicon channel, gate metal or fixed charge, and the layer was put at the interface by hand. The potentials have no explicit long-range electrostatics. PET-MAD's energies favour large dipoles more than r²SCAN's do, so it probably exaggerates differences between layers. The slab's free faces can set its gap. The melt's height is fixed by an assumed volume for each oxide, which the added thickness mostly repeats.", "note": "This is one small glass. Its step scatters from glass to glass by 0.6 to 1.2 V, depending on the layer, so only the mean of many is a prediction. A state's shares are as the DFT code divides it among the atoms, and another division would give other shares.", "zero_of_the_shifts": "The blank only adds HfO₂ to HfO₂, which should shift nothing, yet its vacuum step lies 0.26 ± 0.05 V from that of the stack with no layer, for an unknown cause. So the zero of these shifts is unsure by about that much, and those from the blank were mostly more negative than the measured ones. This layer's mean shift is negative from the blank and positive from the stack with no layer, so the calculation doesn't show which way it moves a threshold.", "threshold_shift_of_all_cells_V": {"mean": -0.248, "standard_error": 0.075, "cells": 127, "mean_from_the_stack_with_no_layer": 0.017}, "r2SCAN": {"vacuum_step_hafnia_less_silica_eV": -0.51, "slab_gap_eV": 4.223, "highest_filled_state_shares": {"O": 0.95, "Si": 0.0, "Hf": 0.04, "Mg": 0.01, "B": 0.0}, "lowest_empty_state_shares": {"O": 0.46, "Si": 0.02, "Hf": 0.46, "Mg": 0.04, "B": 0.02}, "threshold_shift_V": -0.885, "largest_force_left_eV_per_angstrom": 0.11, "dopants": {"B": {"effective_coordination_number": 2.93, "oxygen_bond_angstrom": 1.374, "share_of_its_oxygens_on_Si": 0.0, "share_of_its_oxygens_on_Hf": 1.0}, "Mg": {"effective_coordination_number": 4.49, "oxygen_bond_angstrom": 2.027, "share_of_its_oxygens_on_Si": 0.16, "share_of_its_oxygens_on_Hf": 0.92}}, "Si_O_Si_bridges": 45, "oxygens_on_one_Si": 6, "O_O_bonds": 0}, "structure_from_the_learned_potentials": {"cell_angstrom": [10.5, 10.5, 28.0], "elements": "O O Si O Si O O O O O Si Si O O O O O O O Si O O Si O O O O O Si O O O O Si O Si O Si O O Si O O O Si O O O Si O Si Si Si Si Si O O O O O O O O O Si Si Si Si O Si O Si O O O Hf O O O O O O O Hf Hf O O O O O Hf Hf O O O O O O Hf Hf O O Hf O Hf O O Hf Hf O Hf Hf O O Hf O Hf O O Hf O O O O O O Hf O Hf O O Hf O O O Hf O Hf Hf O O Hf Hf O Mg Mg O Mg O O B B O O O O O Mg Mg Mg O", "tags": "11101100100001111100010011001010101110101001101101000000001100000111111121221212111222211121221111211111122112211222122221212222112211121122211211111111111111111", "positions_angstrom": [[1.937, 3.71, 11.903], [10.207, 4.698, 9.386], [2.239, 0.431, 9.307], [2.556, 7.418, 8.574], [2.328, 2.205, 11.548], [4.406, 3.46, 14.576], [2.048, 0.667, 7.747], [3.734, 3.728, 5.813], [1.492, 9.564, 9.735], [0.396, 8.59, 7.529], [4.088, 7.032, 8.224], [5.14, 9.681, 6.694], [4.251, 5.845, 7.136], [3.938, 2.157, 11.438], [5.184, 10.425, 11.832], [1.718, 1.277, 12.703], [0.07, 7.376, 9.668], [0.695, 5.847, 11.556], [7.866, 5.01, 7.424], [4.957, 4.532, 6.498], [5.914, 10.472, 7.896], [8.179, 0.068, 9.175], [1.022, 4.642, 8.387], [4.654, 8.32, 7.434], [6.062, 1.606, 9.959], [6.47, 8.917, 10.113], [7.579, 8.41, 7.725], [7.849, 2.363, 8.164], [7.924, 2.432, 12.519], [9.134, 9.117, 5.652], [9.088, 1.723, 13.449], [1.551, 3.405, 7.475], [7.169, 4.202, 9.818], [1.189, 8.236, 8.877], [6.466, 1.977, 13.149], [10.085, 6.023, 10.379], [7.256, 9.144, 12.773], [7.139, 3.821, 8.244], [3.381, 5.897, 11.637], [9.204, 5.132, 5.281], [2.078, 5.115, 11.135], [6.347, 9.361, 5.619], [3.873, 10.435, 6.021], [2.201, 4.914, 9.503], [6.081, 9.079, 11.713], [7.524, 7.031, 5.538], [6.017, 5.55, 11.686], [1.674, 1.698, 10.145], [2.306, 0.413, 6.163], [3.808, 0.273, 9.634], [7.704, 5.474, 5.876], [7.001, 9.549, 8.719], [0.225, 5.644, 5.669], [2.143, 3.384, 5.933], [7.676, 8.526, 6.1], [5.615, 3.677, 7.715], [6.231, 4.824, 5.469], [2.024, 1.841, 5.43], [4.867, 6.629, 9.57], [8.317, 1.887, 11.027], [0.423, 7.21, 5.213], [0.58, 5.734, 7.263], [1.295, 9.807, 5.498], [1.266, 4.502, 5.104], [0.193, 8.676, 5.938], [4.806, 6.498, 11.186], [7.438, 4.996, 11.191], [7.642, 1.531, 9.585], [8.576, 6.121, 10.932], [5.445, 2.181, 14.51], [6.567, 2.706, 15.593], [4.789, 0.99, 10.709], [9.252, 6.883, 21.061], [2.461, 0.214, 17.229], [7.502, 9.636, 22.835], [5.755, 8.347, 22.455], [7.332, 0.166, 15.482], [2.256, 4.363, 20.871], [2.689, 2.792, 17.654], [4.006, 1.953, 22.893], [0.56, 5.701, 19.192], [4.006, 0.095, 19.317], [8.382, 8.6, 16.903], [9.258, 3.104, 22.459], [0.504, 0.519, 21.36], [5.76, 4.355, 20.874], [0.508, 1.953, 22.888], [6.425, 6.868, 14.817], [0.454, 8.389, 18.381], [7.589, 8.34, 19.262], [9.253, 8.348, 22.453], [9.118, 9.599, 18.615], [3.999, 9.637, 22.829], [7.503, 7.195, 22.881], [7.398, 0.325, 18.958], [5.298, 10.05, 17.02], [7.492, 5.476, 19.242], [2.215, 5.461, 17.006], [7.504, 5.764, 21.355], [3.52, 9.814, 15.668], [3.985, 8.002, 19.085], [0.627, 0.281, 19.198], [5.956, 4.114, 18.749], [1.654, 9.824, 14.753], [4.056, 6.526, 17.499], [4.001, 7.197, 22.881], [4.004, 4.392, 22.827], [2.359, 9.296, 18.762], [0.648, 6.806, 17.158], [0.5, 9.638, 22.825], [4.002, 5.766, 21.355], [9.357, 4.522, 18.755], [7.94, 3.262, 18.009], [7.508, 1.951, 22.896], [4.005, 0.519, 21.367], [0.506, 4.394, 22.822], [0.834, 1.605, 17.6], [5.758, 9.606, 20.876], [2.255, 6.886, 21.057], [5.758, 3.101, 22.461], [2.257, 1.633, 21.073], [4.782, 8.516, 14.779], [5.754, 6.879, 21.065], [2.796, 8.179, 16.922], [2.252, 9.609, 20.871], [9.256, 4.358, 20.871], [2.257, 3.105, 22.457], [5.757, 1.63, 21.08], [5.724, 9.144, 18.879], [5.894, 7.63, 17.374], [9.255, 1.634, 21.075], [7.506, 0.516, 21.368], [4.07, 5.253, 19.149], [9.405, 0.824, 17.267], [5.548, 5.071, 17.112], [2.253, 8.349, 22.45], [0.292, 3.165, 18.604], [7.338, 1.524, 17.159], [0.503, 5.768, 21.349], [7.509, 4.392, 22.829], [9.248, 9.609, 20.874], [0.459, 1.091, 14.125], [6.711, 8.822, 15.824], [0.504, 7.198, 22.877], [3.997, 1.39, 17.904], [8.171, 10.431, 13.766], [0.4, 7.826, 15.427], [5.743, 4.832, 15.223], [9.361, 5.881, 17.227], [4.183, 6.237, 15.264], [0.476, 9.017, 14.847], [5.075, 7.148, 14.845], [9.946, 9.779, 14.304], [4.472, 0.902, 14.845], [1.057, 2.257, 15.568], [5.009, 7.877, 11.967], [5.636, 2.27, 18.142], [7.721, 6.921, 17.889], [2.114, 4.319, 18.842], [2.789, 3.672, 15.875], [7.968, 4.042, 12.409]]}, "structure_after_r2SCAN": {"cell_angstrom": [10.5, 10.5, 28.0], "elements": "O O Si O Si O O O O O Si Si O O O O O O O Si O O Si O O O O O Si O O O O Si O Si O Si O O Si O O O Si O O O Si O Si Si Si Si Si O O O O O O O O O Si Si Si Si O Si O Si O O O Hf O O O O O O O Hf Hf O O O O O Hf Hf O O O O O O Hf Hf O O Hf O Hf O O Hf Hf O Hf Hf O O Hf O Hf O O Hf O O O O O O Hf O Hf O O Hf O O O Hf O Hf Hf O O Hf Hf O Mg Mg O Mg O O B B O O O O O Mg Mg Mg O", "tags": "11101100100001111100010011001010101110101001101101000000001100000111111121221212111222211121221111211111122112211222122221212222112211121122211211111111111111111", "positions_angstrom": [[1.988, 3.689, 11.895], [10.212, 4.694, 9.386], [2.276, 0.428, 9.305], [2.556, 7.418, 8.574], [2.429, 2.207, 11.504], [4.804, 3.351, 14.412], [2.048, 0.667, 7.747], [3.734, 3.728, 5.813], [1.515, 9.565, 9.731], [0.396, 8.59, 7.529], [4.088, 7.032, 8.224], [5.14, 9.681, 6.694], [4.251, 5.845, 7.136], [4.037, 2.202, 11.354], [5.186, 10.386, 11.834], [1.928, 1.203, 12.638], [0.082, 7.373, 9.675], [0.72, 5.825, 11.549], [7.866, 5.01, 7.424], [4.957, 4.532, 6.498], [5.914, 10.472, 7.896], [8.223, 0.035, 9.133], [1.022, 4.642, 8.387], [4.654, 8.32, 7.434], [6.174, 1.532, 10.002], [6.477, 8.917, 10.098], [7.579, 8.41, 7.725], [7.849, 2.363, 8.164], [8.189, 2.38, 12.434], [9.134, 9.117, 5.652], [9.398, 1.67, 13.302], [1.551, 3.405, 7.475], [7.188, 4.201, 9.812], [1.189, 8.236, 8.877], [6.754, 1.818, 12.991], [10.103, 6.017, 10.383], [7.343, 9.105, 12.702], [7.139, 3.821, 8.244], [3.413, 5.877, 11.623], [9.204, 5.132, 5.281], [2.104, 5.099, 11.131], [6.347, 9.361, 5.619], [3.873, 10.435, 6.021], [2.206, 4.908, 9.496], [6.116, 9.059, 11.701], [7.524, 7.031, 5.538], [6.052, 5.501, 11.692], [1.73, 1.717, 10.117], [2.306, 0.413, 6.163], [3.848, 0.269, 9.628], [7.704, 5.474, 5.876], [7.001, 9.549, 8.719], [0.225, 5.644, 5.669], [2.143, 3.384, 5.933], [7.676, 8.526, 6.1], [5.615, 3.677, 7.715], [6.231, 4.824, 5.469], [2.024, 1.841, 5.43], [4.884, 6.604, 9.556], [8.534, 1.91, 10.908], [0.423, 7.21, 5.213], [0.58, 5.734, 7.263], [1.295, 9.807, 5.498], [1.266, 4.502, 5.104], [0.193, 8.676, 5.938], [4.847, 6.453, 11.173], [7.483, 4.967, 11.195], [7.734, 1.506, 9.559], [8.595, 6.118, 10.936], [5.81, 2.06, 14.384], [6.988, 2.586, 15.399], [4.853, 0.968, 10.702], [9.829, 6.695, 20.841], [2.982, 0.056, 17.059], [8.08, 9.448, 22.614], [6.332, 8.159, 22.235], [7.806, 0.059, 15.261], [2.834, 4.175, 20.651], [3.235, 2.615, 17.461], [4.584, 1.765, 22.673], [1.127, 5.548, 18.963], [4.568, -0.07, 19.093], [8.863, 8.47, 16.634], [9.836, 2.916, 22.239], [1.081, 0.331, 21.14], [6.338, 4.167, 20.654], [1.085, 1.765, 22.668], [6.889, 6.759, 14.548], [0.966, 8.229, 18.149], [8.144, 8.166, 19.01], [9.83, 8.16, 22.233], [9.637, 9.402, 18.356], [4.577, 9.449, 22.609], [8.081, 7.007, 22.661], [7.957, 0.165, 18.696], [5.776, 9.896, 16.801], [8.065, 5.321, 19.02], [2.751, 5.298, 16.795], [8.081, 5.576, 21.135], [3.914, 9.649, 15.478], [4.525, 7.836, 18.852], [1.184, 0.105, 18.995], [6.526, 3.973, 18.522], [1.981, 9.76, 14.657], [4.599, 6.367, 17.287], [4.579, 7.009, 22.661], [4.582, 4.204, 22.606], [2.883, 9.138, 18.57], [1.196, 6.666, 16.92], [1.077, 9.45, 22.605], [4.58, 5.578, 21.135], [9.922, 4.387, 18.533], [8.517, 3.13, 17.734], [8.086, 1.763, 22.676], [4.582, 0.331, 21.147], [1.083, 4.206, 22.602], [1.378, 1.457, 17.444], [6.335, 9.418, 20.656], [2.832, 6.698, 20.837], [6.336, 2.913, 22.241], [2.834, 1.445, 20.852], [5.205, 8.382, 14.598], [6.331, 6.692, 20.844], [3.263, 8.006, 16.723], [2.829, 9.421, 20.651], [9.834, 4.17, 20.651], [2.834, 2.917, 22.237], [6.335, 1.442, 20.859], [6.252, 8.993, 18.647], [6.413, 7.5, 17.134], [9.832, 1.446, 20.855], [8.083, 0.328, 21.148], [4.645, 5.078, 18.917], [9.979, 0.658, 16.98], [6.156, 4.97, 16.897], [2.83, 8.161, 22.23], [0.836, 2.999, 18.454], [7.884, 1.397, 16.942], [1.081, 5.58, 21.129], [8.086, 4.204, 22.609], [9.826, 9.421, 20.654], [0.74, 0.982, 14.102], [7.176, 8.709, 15.578], [1.082, 7.01, 22.657], [4.574, 1.215, 17.646], [8.543, 10.313, 13.492], [0.857, 7.666, 15.171], [6.21, 4.694, 15.0], [9.92, 5.744, 16.996], [4.677, 6.095, 15.07], [0.845, 8.881, 14.632], [5.543, 7.023, 14.631], [10.302, 9.588, 14.034], [4.838, 0.802, 14.759], [1.49, 2.184, 15.431], [5.063, 7.84, 11.93], [6.2, 2.121, 17.955], [8.233, 6.751, 17.608], [2.67, 4.155, 18.634], [3.197, 3.514, 15.689], [8.082, 4.001, 12.375]]}, "run_times": ["melt and quench of 2 cells with the learned potential PET-MAD, 64 runs (161 atoms): 2,740 to 5,607 s each on 4 vCPUs (AMD EPYC, Intel Xeon).", "r²SCAN relaxation, 128 runs (161 atoms): 110 to 922 s each on 16 vCPUs (AMD EPYC, Intel Xeon).", "HSE06 single point, 4 runs (161 atoms): 529 to 701 s each on 16 vCPUs (AMD EPYC, Intel Xeon)."]}